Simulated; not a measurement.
{"formula": "Na2SiO2(OH)2·4H2O", "space_group": "P-1", "property": "point defect", "of": {"defect": "Al on Si's site"}, "method": {"name": "r²SCAN+rVV10 supercell at one k-point, searched from several starting structures in PBEsol, relaxed in VASP, given its energies by single points in our DFT code, corrected for its size, and set against HSE06's band edges", "program": "VASP 6.6.1 for the supercells' structures, with our DFT code for their energies, our DFT code for the band edges and the permittivity, and pydefect 0.10.1 for the correction", "known_error": "Twenty-four acceptors' levels were 0.26 eV from measured ones on average, and mostly too deep, and localised holes were up to 0.8 eV too deep; formation energies were 0.5 eV off for Schottky and Frenkel pairs, nearly all in halides, and a like calculation of neutral oxygen vacancies was 0.8 eV off. All those tests but the oxygen vacancies' had VASP's energies for the supercells, and not our DFT code's. The cells weren't relaxed again in our DFT code, which would usually change the energies only slightly. A capture's relaxation and emission peak are more sensitive to that."}, "notes": ["Charges from +1 to −1 were calculated, in a supercell of 126 atoms whose images lie 9.5 Å apart. There, at one mean-value k-point, away from Γ, VASP relaxed twelve defect structures with PBEsol, and then, with r²SCAN+rVV10, the best at each charge that the defect held. A relaxation stops, often at its first step in the second functional, once it is predicted to gain under 4 meV more in the first or 8 meV in the second, and that gain is counted. One that runs out of steps may have up to 50 meV left. The size correction (after Kumagai and Oba) uses a static permittivity of 4.3 to 5.3 by axis.", "The remaining notes are on the crystal's structure and ground state.", "The gap in r²SCAN+rVV10 is typically 20 to 30% too narrow, by our tests."], "caution": "Some of these results are doubtful; see the notes after them.", "structure": {"cell": {"a": 6.593, "b": 7.843, "c": 8.425, "alpha": 108.71, "beta": 98.05, "gamma": 105.1}, "sites": [["Na", "2i", 0.129, 0.3133, 0.1612], ["Na", "2i", 0.3168, 0.5429, 0.6502], ["H", "2i", 0.0062, 0.8437, 0.2143], ["H", "2i", 0.0703, 0.7697, 0.5797], ["H", "2i", 0.1395, 0.1671, 0.4131], ["H", "2i", 0.1533, 0.469, 0.8915], ["H", "2i", 0.2488, 0.1908, 0.8454], ["H", "2i", 0.2821, 0.9181, 0.4399], ["H", "2i", 0.2912, 0.6869, 0.9879], ["H", "2i", 0.3846, 0.6795, 0.4051], ["H", "2i", 0.422, 0.139, 0.0422], ["H", "2i", 0.4586, 0.68, 0.2385], ["Si", "2i", 0.4699, 0.0359, 0.2667], ["O", "2i", 0.0868, 0.2745, 0.4215], ["O", "2i", 0.1286, 0.2398, 0.8729], ["O", "2i", 0.1722, 0.5959, 0.8868], ["O", "2i", 0.2598, 0.9761, 0.3511], ["O", "2i", 0.3254, 0.8167, 0.5766], ["O", "2i", 0.3847, 0.1541, 0.1551], ["O", "2i", 0.4198, 0.5964, 0.3032], ["O", "2i", 0.4876, 0.1483, 0.857]], "relaxed_in": "r²SCAN+rVV10", "starting_structure": "a calculated one from the Materials Project"}, "values": {"host_band_gap_eV": 6.41, "stable_charges": null, "transition_levels": [{"charges": "+1/0", "above_valence_band_eV": null, "below_conduction_band_eV": null}, {"charges": "0/-1", "above_valence_band_eV": 2.45, "below_conduction_band_eV": 3.96, "kind": "hole localised at the defect"}], "formation_energy_with_fermi_level_at_valence_band_top_eV": {"+1": null, "0": 1.85, "-1": 4.29}, "formation_energy_with_fermi_level_in_mid_gap_eV": 1.09, "growth_for_these_energies": {"favours_the_defect": "most", "chemical_potentials_from_elements_at_0_K_eV": {"Al": -7.1, "Si": -7.18}, "in_equilibrium_with": ["O₂ gas at 1000 K and 1 bar", "solid Na₂SiO₃ from the Materials Project", "solid Na₂SiO₂(OH)₂·5H₂O from the Materials Project", "solid NaAlSi₂O₆ from the Materials Project", "solid Na₃SiO₃(OH)·5H₂O from the Materials Project"]}, "unpaired_electrons": {"+1": null, "0": 1, "-1": 0}, "capture_of_a_carrier": {"charge_before": 0, "captures": "electron", "zero_phonon_line_eV": 3.96, "relaxation_energy_eV": 1.46, "mean_phonon_energy_meV": 164, "huang_rhys_factor": null, "classical_barrier_to_nonradiative_capture_eV": 1.07, "emission_peak_if_radiative_eV": 2.5, "emission_width_at_300_K_eV": 1.16}}, "ground_state": {"method": "r²SCAN+rVV10", "program": "our DFT code", "energy_above_hull_meV_per_atom": 3, "magnetic_order": "none"}, "notes_on_the_results": {"notes": ["Aligned by the mean electrostatic potential, HSE06's valence-band top lies 0.78 eV below r²SCAN+rVV10's, and its conduction-band bottom 0.47 eV above r²SCAN+rVV10's, whose gap is 5.16 eV with the supercell's settings. Unless it is said below, a deep level stays put while those edges move, so its depth changes by that edge's shift.", "The formation energies and levels are from single points in our DFT code with r²SCAN+rVV10, at the same k-point, on the structures that VASP relaxed: the perfect cell's and the defect's at charges of +1, 0 and −1, and also as the trapped hole distorts it. The elements' energies are our DFT code's too, as the chemical potentials are. The structures, the spins, the orbitals that decide which states count and the relaxation that follows a capture are VASP's. So are r²SCAN's own gap and band edges above, and the energy by which the perfect crystal traps a carrier, which therefore compares only roughly with the energies here.", "The level (+1/0) isn't settled, since if the localised hole comes out too deep, it comes out too near the valence band. At the level (0/−1) the hole is localised on a pair of O that were 2.68 Å apart. Its energy is taken from the orbital that it empties, in the distorted cell with that orbital filled, since r²SCAN would spread it out, and moves with the valence-band top from r²SCAN to HSE06.", "At a charge of −1, it has 4 O at 1.73 to 1.79 Å, where Si had 4 O at 1.61 to 1.67 Å. At a charge of +1, it has 4 O at 1.70 to 1.80 Å, where Si had 4 O at 1.61 to 1.67 Å, and lies 0.4 Å off the site, and one O atom has moved 1.0 Å off its site, and two O have formed a bond of 1.55 Å. At a charge of 0 the defect has the localised hole. It is shared by two O, which close from 2.68 to 2.42 Å and hold 62% and 28% of its orbital. Farther out, one H at 1.57 Å moves most, by 0.30 Å outwards.", "These energies put the crystal 3 meV per atom above its competing phases of other formulas, which is within the functional's error, so it is taken as level with them, which narrows the chemical potentials' range or fixes them.", "At a charge of 0 the defect can capture an electron from the conduction-band bottom, which frees 3.96 eV. The atoms then move, by 2.2 amu^½ Å in mass-weighted distance, and give 1.46 eV to phonons, so the emission peaks at 2.50 eV. Of that relaxation, 0.44 eV is the correction for the cell's size, mostly for the ions' polarisation beyond it. The motion and its forces are only those within the cell. By the forces that set off that motion, the phonons' mean energy is 164 meV, and so the Huang–Rhys factor is 8.9. That makes the band 1.15 eV wide at half its height in the cold, and 1.16 eV at 300 K. The two states' parabolas cross 1.1 eV up, which is the classical barrier to capture without light. Any error in HSE06's gap passes into these energies. Stiff modes rule the phonons' mean energy, and far softer ones the atoms' motion, so that Huang–Rhys factor can't be trusted. In our tests in GaN, this method's emission peaks were 0.15 to 0.9 eV too low.", "At a charge of +1 at least one starting structure didn't settle, or rearranged the whole cell, and is left out.", "By this method a hole also traps itself in the perfect crystal, by 1.41 eV, so no more than the rest of its depth binds it to the defect.", "H₂ and O₂ are taken as no richer than at 1000 K and 1 bar, and all else is at 0 K. With the Fermi level less than 2.11 eV below the conduction-band bottom its energy is below zero, so it would form until it had pushed the Fermi level back.", "The charge 0 may not be stable, since its hole moves with a band edge that may lie far beyond HSE06's. This Al has no valence electron left to give once the defect's charge is −1, so at +1 the further holes are on the host's atoms. Only the nearest neighbours are listed, so longer bonds may be left out. HSE06 often makes so wide a gap too narrow, by a few tenths of an eV or, in the widest, by over 2 eV, so levels may lie further from one edge or both than is given, and one just inside the true gap may be missed. The edges' error also passes into the formation energies of charged states, and of those with a shallow or localised carrier.", "With two or more holes, this defect may have a lower structure than the search found, since two O atoms can then bond, and not every pair was tried. So the values that this is likeliest to change aren't given, and the others are for the structures that were found."]}, "run_times": {"this_property": ["Our DFT code, r²SCAN single point, 2 runs (42 atoms): 7 s (36 k-points) and 17 s (120 k-points) on 16 vCPUs (AMD EPYC).", "Our DFT code, r²SCAN single point with band energies, 2 runs (42 atoms, 36 k-points): 11 s (bands at 30 k-points) and 21 s (bands at 145 k-points) on 16 vCPUs (AMD EPYC).", "Our DFT code, HSE06 single point with band energies (42 atoms, 18 k-points, bands at 1 k-point): 1.7 min on 16 vCPUs (AMD EPYC).", "Our DFT code, r²SCAN single point with band energies (42 atoms, 60 k-points, bands at 4 k-points): 26 s on 16 vCPUs (AMD EPYC).", "Our DFT code, r²SCAN DFPT Γ-point phonons, permittivity and Born charges with their ground state (42 atoms, 36 k-points, further k-points of its own for the field's response): 87 s on 16 vCPUs (AMD EPYC).", "pydefect, finite-size charge corrections, 24 runs: 2 to 4 s each on 4 vCPUs, summing to 66 s.", "Our DFT code, r²SCAN+rVV10 single point, 5 runs (126 atoms, 1 k-point): from 21 s (charged cell) to 54 s (spin-polarised) on 4 vCPUs (Intel Xeon), summing to 2.8 min.", "Our DFT code, r²SCAN+rVV10 single point with band energies, 2 runs (42 atoms, 60 k-points): 37 s (bands at 13 k-points) and 41 s (bands at 4 k-points) on 4 vCPUs (Intel Xeon).", "Its runs, timed or not, include those on the perfect crystal, and any on an element, but not those behind its hull of competing phases."]}}